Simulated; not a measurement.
{"film": "amorphous Al₂O₃", "guest": "Au", "method": "Plane-wave PAW DFT in our DFT code, at Γ, in fixed periodic cells with one added atom of the guest. Many starts were proposed by a learned potential, and r²SCAN found every structure here, with a cutoff of 330 eV, coarse grids and a held total spin. Energies are single points at those structures, with a free spin and the program's search for lower electronic states, in r²SCAN, r²SCAN+rVV10 and PBEsol at 570 eV, and in HSE06 and DD-PBE0 at 510 eV. (The cutoffs are smooth, and the program's warnings quote their upper ends, 10% higher.) Another method may prefer another site, spin or path than r²SCAN's. DD-PBE0 is PBE0 with 1/ε∞ of exact exchange, here 0.36. A full shell with a wide gap was tested for a magnetic state only in r²SCAN. There is no spin–orbit coupling, and no thermal or zero-point term. A cell's highest filled and lowest empty Kohn–Sham levels are given where they lie at the guest, shifted for its images, which can put them outside the gap.", "cells": "The film is modelled by 6 periodic cells, with no surface, which were chosen from 8 for a low energy and a wide gap. First the learned potential PET-MAD-S 1.6 quenched them from the melt at a median rate of about 60 K/ps, with springs to keep hot anions from pairing. r²SCAN, in an earlier build of our DFT code, then aged each by keeping whichever of over 100 local disturbances lowered it, and r²SCAN+rVV10 relaxed it to zero stress. This record uses 4 of them.", "check_against_measurements": "We found no measured energy of solution or charge level to check these against. Ten ions' bonds in silica, two silicate glasses and As₂Se₃ were a mean of 3.7% from those in X-ray absorption, and mostly too long, which missed our mark of 3%. The measured ions have compensating charges nearby, which these lack, and six are in a glass of another composition.", "known_errors": "Cells scatter by a median 0.14 eV, and in 10 trials another seed's first search moved the stablest energy by a mean of 0.15 eV (each about 6% of a typical one), and at worst by 0.65 eV. In cells four times as large, 9 energies at charge +1 moved by a mean of 0.02 eV (about 1%), 16 at +2 by 0.10 eV (2%), and 10 at higher charges by 0.25 eV (5%), and at worst by 0.53 eV. About a tenth of charged sites have a potential that is centred away from the guest, and can be further off. VASP's r²SCAN, at the same structures, differed from 21 energies of solution by a mean of 0.04 eV (1.5%). A search twice as hard found a site over 0.1 eV lower for 16 of 81 charges, and ended that much higher for 3. Real films have rarer and deeper sites, and other defects, than a few small cells do, and their density may differ.", "film_alone": {"atoms_in_a_cell": {"Al": 44, "O": 66}, "density_g_per_cm3": 3.18, "r²SCAN_permittivity_at_Γ_as_a_median_of_three_cells": {"static": 7.99, "optical": 2.79}, "gap_at_Γ_eV": {"r²SCAN": 4.46, "r²SCAN+rVV10": 4.38, "PBEsol": 3.7, "HSE06": 5.53, "DD-PBE0": 7.41}}, "definitions": "An energy of solution is that of moving one atom from its own crystal (fcc Au, relaxed in each semilocal method on a dense mesh), or from the vacuum, to the lowest site found in a cell. Any electrons go to or from the middle of that method's gap. A real contact sets another Fermi level, and each eV higher adds the charge × 1 eV, so a negative energy needn't mean that the metal dissolves. A charge is the whole cell's, and needn't be the guest's oxidation state. Its images are corrected by Kumagai and Oba's scheme. Charges from −1 to +3 were tried. A learned potential relaxed over 100 starts in a cell, in its voids and its bonds, and at each charge r²SCAN relaxed the lowest few and some others. In cell 1 r²SCAN also started from low sites found there for Pb, Rh and Sb. In cell 2 r²SCAN also started from low sites found there for Sc, Nb and Ta. In cell 3 r²SCAN also started from low sites found there for Mo, Rh and V. In cell 4 r²SCAN also started from low sites found there for Y, Zr and W. The guest replaces no atom, so a slow reaction with the film could end lower. A charge has values only if r²SCAN leaves no loose electron, hole or spin in the film in at least half of the cells, though the film's own bonds may take up or give a pair of electrons. A level under 0 or over the gap lies in a band. Two of the film's atoms count as bonded up to 0.33 Å over their covalent radii's sum, unless both are Si, Ge, B or P and they share two or more N, O or C neighbours. A bond is listed as broken or made only if their distance also changes by over 0.5 Å, and a metal's contacts with metals, Si or Ge aren't listed.", "stablest_charge_at_mid-gap": {"r²SCAN": "+1", "r²SCAN+rVV10": "+1", "PBEsol": "+1", "HSE06": "+1", "DD-PBE0": "+1"}, "its_mean_energy_of_solution_eV": {"from_its_crystal": {"r²SCAN": 2.45, "r²SCAN+rVV10": 2.3, "PBEsol": 2.25}, "from_the_free_atom": {"r²SCAN": -0.98, "r²SCAN+rVV10": -1.52, "PBEsol": -1.48, "HSE06": -0.61, "DD-PBE0": -0.79}}, "references'_moments_μB": {"the_free_atom": 1.0}, "mean_charge_levels_over_the_valence_edge_eV": {"r²SCAN": {"+3/+2": 0.42, "+2/+1": 0.54, "+1/−1": 2.33}, "r²SCAN+rVV10": {"+3/+2": 0.43, "+2/+1": 0.53, "+1/−1": 2.33}, "PBEsol": {"+3/+1": 0.35, "+1/−1": 2.06}, "HSE06": {"+3/+2": 1.17, "+2/+1": 1.36, "+1/−1": 3.26}, "DD-PBE0": {"+3/+2": 2.14, "+2/+1": 2.45, "+1/−1": 4.43}}, "methods_agree_on": {"the_stablest_charge": true, "the_sign_from_its_crystal": true, "the_sign_from_the_free_atom": true}, "by_charge": {"−1": {"mean_from_its_crystal_eV": {"r²SCAN": 2.65, "r²SCAN+rVV10": 2.57, "PBEsol": 2.67}, "mean_from_the_free_atom_eV": {"r²SCAN": -0.78, "r²SCAN+rVV10": -1.25, "PBEsol": -1.06, "HSE06": 0.38, "DD-PBE0": 0.67}, "r²SCAN_lowest_sites": {"cell 1": {"from_its_crystal_eV": 3.15, "charge_correction_in_that_eV": 0.24, "film's_bonds_changed": {"broken": {"Al–O": 2}, "made": {"Al–O": 4}}, "neighbours_Å": "Al 2.47, O 2.49, Al 2.60", "guest's_Bader_charge_e": -0.81, "cell's_moment_μB": 0, "highest_filled_level": {"over_the_film's_valence_edge_eV": 1.84, "share_on_the_guest": 0.42}, "atoms_within_3.6_Å_of_the_guest_xyz": "Al 2.18 0.44 -1.07; O -1.70 1.81 0.20; Al 1.48 -2.09 -0.44; O -1.54 -2.23 0.63; O 2.82 -0.98 0.20; O 1.86 0.70 2.29; Al -2.61 1.16 -1.22; O 1.45 1.57 -2.27; O 0.27 -2.74 -1.53; O 2.13 -0.93 -2.23; O -1.39 1.53 -2.54; Al -0.48 -2.64 1.97; O 1.12 -2.90 1.23; O -3.35 0.04 0.44; Al -1.52 -2.79 -1.16; O -0.38 -1.27 3.11; O 2.09 2.83 0.33; Al -2.81 1.49 1.60; Al 0.72 0.06 3.49"}, "cell 2": {"from_its_crystal_eV": 2.45, "charge_correction_in_that_eV": 0.24, "film's_bonds_changed": {"broken": {"Al–O": 4}, "made": {"Al–O": 5}}, "neighbours_Å": "Al 2.56, Al 2.71, Al 3.10", "guest's_Bader_charge_e": -0.81, "cell's_moment_μB": 0, "highest_filled_level": {"over_the_film's_valence_edge_eV": 1.48, "share_on_the_guest": 0.48}, "atoms_within_3.6_Å_of_the_guest_xyz": "Al -0.09 -1.64 -1.96; Al -0.23 1.37 -2.32; O 2.40 1.45 0.60; O 0.49 -0.24 -2.86; O 2.47 -1.48 0.73; O -1.54 -0.46 2.53; O -2.95 0.58 -0.38; O 1.52 0.07 2.69; Al -2.79 0.11 1.33; O -1.83 -1.83 -1.81; Al 0.09 -0.73 3.10; O -1.14 2.69 -1.45; Al -2.72 -0.33 -1.84; Al -2.33 2.36 -0.16; Al 3.33 -0.02 0.14; O 1.21 -2.73 -1.47; O 1.48 2.10 -2.15; O -0.06 -2.35 2.39; O -2.36 1.83 1.55; O -1.88 0.77 -2.85; Al 1.89 1.88 2.29; O 3.11 -0.13 -1.65; Al 2.17 2.70 -0.66; O 0.26 2.64 2.35; Al 1.88 -3.01 0.06"}, "cell 3": {"from_its_crystal_eV": 2.3, "charge_correction_in_that_eV": 0.25, "film's_bonds_changed": {"made": {"Al–O": 1}}, "neighbours_Å": "Al 2.62, Al 2.65, Al 2.68", "guest's_Bader_charge_e": -0.83, "cell's_moment_μB": 0, "highest_filled_level": {"over_the_film's_valence_edge_eV": 1.75, "share_on_the_guest": 0.45}, "atoms_within_3.6_Å_of_the_guest_xyz": "Al -1.25 -1.50 -1.74; Al 0.98 -2.46 0.00; Al -1.32 1.10 2.06; O 1.89 1.48 -1.28; O -1.32 2.33 0.74; O -2.44 -1.68 -0.42; O 0.28 -2.48 -1.72; Al 2.36 -0.01 -1.91; O 1.95 -1.80 1.50; O 2.56 -1.46 -0.94; O 0.18 1.08 3.01; O -1.35 2.09 -2.05; O -1.68 -0.49 2.77; O -0.50 -3.13 0.85; O -1.46 -0.26 -2.96; Al -2.45 2.14 -0.65; O 1.22 2.83 1.27; Al -0.19 1.00 -3.28; Al 2.22 2.65 -0.12; O 1.24 -0.17 -3.29"}, "cell 4": {"from_its_crystal_eV": 2.68, "charge_correction_in_that_eV": 0.24, "film's_bonds_changed": "none", "neighbours_Å": "Al 2.62, Al 2.66, Al 3.02", "guest's_Bader_charge_e": -0.78, "cell's_moment_μB": 0, "highest_filled_level": {"over_the_film's_valence_edge_eV": 1.77, "share_on_the_guest": 0.47}, "atoms_within_3.6_Å_of_the_guest_xyz": "Al -2.13 -0.10 -1.53; Al 0.72 2.56 -0.03; O -0.59 -0.07 -2.62; O 1.04 2.04 1.62; O -1.66 1.06 2.15; O -1.70 -2.14 1.12; Al -1.90 -0.73 2.23; O 0.11 -2.62 -1.80; O -2.87 1.32 -0.66; O 0.50 2.70 -1.85; Al -0.26 1.83 2.79; Al 2.25 0.91 2.31; O -0.40 -1.48 2.98; O 2.69 -1.90 -0.69; O 3.23 0.66 0.71; Al -0.27 1.60 -2.97; Al 1.36 -3.09 -0.66; O 2.44 -0.92 2.33; Al 3.28 -1.09 0.79; O 0.94 -3.29 1.05"}}}, "0": {"mean_from_its_crystal_eV": {"r²SCAN": 2.89, "r²SCAN+rVV10": 2.78, "PBEsol": 2.97}, "mean_from_the_free_atom_eV": {"r²SCAN": -0.54, "r²SCAN+rVV10": -1.04, "PBEsol": -0.76, "HSE06": 0.23, "DD-PBE0": 0.24}, "r²SCAN_lowest_sites": {"cell 1": {"from_its_crystal_eV": 3.04, "film's_bonds_changed": "none", "neighbours_Å": "O 2.29, O 2.51", "guest's_Bader_charge_e": -0.12, "cell's_moment_μB": 1.0, "guest's_Hirshfeld_moment_μB": 0.46, "highest_filled_level": {"over_the_film's_valence_edge_eV": 2.33, "share_on_the_guest": 0.46}, "lowest_empty_level": {"over_the_film's_valence_edge_eV": 3.17, "share_on_the_guest": 0.44}, "atoms_within_3.6_Å_of_the_guest_xyz": "O -1.60 1.64 0.08; O 2.39 -0.77 0.17; O -1.25 -2.54 0.48; Al 2.56 0.29 -1.26; Al -2.33 1.29 -1.49; Al 1.94 -2.32 -0.59; O 1.61 1.34 -2.27; O 2.14 0.58 2.31; O -1.08 1.51 -2.72; Al -2.62 1.26 1.56; O -0.12 -1.40 2.99; O -3.25 -0.32 0.74; O 0.66 -2.88 -1.63; Al -0.16 -2.80 1.88; Al -1.07 -2.97 -1.25; O 2.44 -1.15 -2.29; O 1.43 -3.05 1.09; O 2.33 2.72 0.28; Al 1.01 -0.10 3.45"}, "cell 2": {"from_its_crystal_eV": 3.08, "film's_bonds_changed": {"broken": {"Al–O": 3}, "made": {"Al–O": 5}}, "neighbours_Å": "Al 2.77, Al 2.95", "guest's_Bader_charge_e": -0.15, "cell's_moment_μB": 1.0, "guest's_Hirshfeld_moment_μB": 0.48, "highest_filled_level": {"over_the_film's_valence_edge_eV": 1.17, "share_on_the_guest": 0.47}, "lowest_empty_level": {"over_the_film's_valence_edge_eV": 1.95, "share_on_the_guest": 0.49}}, "cell 3": {"from_its_crystal_eV": 2.54, "film's_bonds_changed": "none", "neighbours_Å": "O 2.30, Al 2.74, Al 2.77, Al 2.82", "guest's_Bader_charge_e": -0.21, "cell's_moment_μB": 1.0, "guest's_Hirshfeld_moment_μB": 0.46, "highest_filled_level": {"over_the_film's_valence_edge_eV": 1.42, "share_on_the_guest": 0.44}, "lowest_empty_level": {"over_the_film's_valence_edge_eV": 2.34, "share_on_the_guest": 0.46}, "atoms_within_3.6_Å_of_the_guest_xyz": "O 1.71 1.15 -1.03; O -1.35 2.24 0.70; Al -1.38 1.11 2.09; Al -1.32 -1.61 -1.83; Al 1.00 -2.63 -0.06; O -2.33 -1.57 -0.37; O 1.89 -1.86 1.43; O 0.25 -2.49 -1.74; Al 2.35 -0.15 -1.95; O 0.15 1.04 2.98; O 2.55 -1.61 -1.00; O -1.40 2.00 -2.08; O -1.70 -0.52 2.73; O 1.19 2.79 1.25; O -0.51 -3.19 0.79; Al 2.18 2.53 -0.13; Al -2.51 2.10 -0.68; O -1.48 -0.36 -3.00; Al -0.23 0.92 -3.33; O 1.23 -0.20 -3.32"}, "cell 4": {"from_its_crystal_eV": 2.89, "film's_bonds_changed": "none", "neighbours_Å": "O 2.42, Al 2.71, Al 3.10", "guest's_Bader_charge_e": -0.14, "cell's_moment_μB": 1.0, "guest's_Hirshfeld_moment_μB": 0.48, "highest_filled_level": {"over_the_film's_valence_edge_eV": 1.51, "share_on_the_guest": 0.47}, "lowest_empty_level": {"over_the_film's_valence_edge_eV": 2.3, "share_on_the_guest": 0.48}, "atoms_within_3.6_Å_of_the_guest_xyz": "O -0.61 0.08 -2.34; O 0.88 1.96 1.51; Al -2.28 0.02 -1.47; O -1.77 -1.96 1.16; O -1.73 1.18 2.09; O 0.07 -2.52 -1.71; Al -2.02 -0.58 2.29; Al 0.78 3.02 0.14; O 2.62 -1.77 -0.63; Al -0.30 1.77 -2.75; O -2.87 1.47 -0.61; Al 1.33 -3.00 -0.59; O 3.17 0.76 0.79; Al 2.17 1.00 2.37; O -0.50 -1.31 3.07; O 0.43 2.96 -1.64; Al -0.36 1.96 2.79; O 2.33 -0.81 2.39; Al 3.19 -0.97 0.85; O 0.86 -3.15 1.12"}}}, "+1": {"mean_from_its_crystal_eV": {"r²SCAN": 2.45, "r²SCAN+rVV10": 2.3, "PBEsol": 2.25}, "mean_from_the_free_atom_eV": {"r²SCAN": -0.98, "r²SCAN+rVV10": -1.52, "PBEsol": -1.48, "HSE06": -0.61, "DD-PBE0": -0.79}, "r²SCAN_lowest_sites": {"cell 1": {"from_its_crystal_eV": 2.22, "charge_correction_in_that_eV": 0.19, "film's_bonds_changed": "none", "neighbours_Å": "O 2.05, O 2.12", "guest's_Bader_charge_e": 0.44, "cell's_moment_μB": 0, "atoms_within_3.6_Å_of_the_guest_xyz": "O -1.73 1.09 -0.11; O 1.88 -0.97 -0.07; O 1.89 0.25 2.13; Al 2.47 -0.07 -1.59; O 1.37 0.94 -2.46; O -1.41 -2.81 0.26; O 2.13 2.38 0.11; Al -2.54 0.93 -1.71; Al 1.75 -2.65 -0.82; Al -2.87 0.85 1.38; O -0.32 -1.74 2.78; Al -1.32 3.09 0.23; O -1.28 1.12 -2.91; O -0.34 3.12 -1.33; Al 0.80 -0.45 3.29; Al 2.03 2.04 1.85; Al 3.15 -0.93 1.35; Al -0.34 -3.14 1.69"}, "cell 2": {"charge_correction_in_that_eV": 0.07, "film's_bonds_changed": {"broken": {"Al–O": 11}, "made": {"Al–O": 9}}, "neighbours_Å": "O 1.99, O 2.06, Al 2.62", "guest's_Bader_charge_e": 0.38, "cell's_moment_μB": 0, "highest_filled_level": {"over_the_film's_valence_edge_eV": 0.29, "share_on_the_guest": 0.5}}, "cell 3": {"from_its_crystal_eV": 2.69, "charge_correction_in_that_eV": 0.23, "film's_bonds_changed": {"broken": {"Al–O": 2}, "made": {"Al–O": 2}}, "neighbours_Å": "O 2.07, O 2.17", "guest's_Bader_charge_e": 0.33, "cell's_moment_μB": 0, "highest_filled_level": {"over_the_film's_valence_edge_eV": 0.24, "share_on_the_guest": 0.49}, "atoms_within_3.6_Å_of_the_guest_xyz": "O -1.96 -0.24 0.63; O 2.07 0.37 -0.54; Al -1.80 1.63 0.88; O -0.04 -2.43 0.98; O 0.82 -1.93 -1.70; O -1.88 -0.91 -1.82; Al 2.58 -0.14 1.21; O 1.41 -0.56 2.45; O -0.35 2.86 0.59; Al 2.22 -0.90 -1.84; O 0.73 1.86 -2.30; O -2.40 1.86 -0.82; Al -2.22 0.76 -2.15; O -1.27 1.37 2.65; Al -2.95 -1.39 -0.44; Al 0.36 -3.26 -0.53; Al -0.72 -1.95 -2.63; Al 2.22 2.21 -1.30; Al 0.23 0.57 3.39; Al 1.10 2.94 1.48; Al 0.59 -2.15 2.72"}, "cell 4": {"from_its_crystal_eV": 2.97, "charge_correction_in_that_eV": 0.2, "film's_bonds_changed": {"broken": {"Al–O": 1}, "made": {"Al–O": 1}}, "neighbours_Å": "O 2.05, O 2.12, O 2.58, O 2.58, Al 2.83, Al 2.96, Al 3.10", "guest's_Bader_charge_e": 0.33, "cell's_moment_μB": 0, "highest_filled_level": {"over_the_film's_valence_edge_eV": 0.02, "share_on_the_guest": 0.43}, "atoms_within_3.6_Å_of_the_guest_xyz": "O -0.58 -0.60 -1.87; O 0.97 0.46 1.83; O -1.09 -1.23 1.99; O 2.14 -1.18 -0.84; Al -2.45 -0.35 1.35; O 2.08 2.00 -0.21; O -0.33 2.91 0.10; Al 1.14 -1.12 -2.46; Al 2.66 0.58 -1.14; Al -2.36 -0.69 -1.64; Al 1.76 -2.25 0.79; O -2.38 1.39 1.34; Al -1.98 2.38 -0.02; O -2.52 1.25 -1.31; Al 1.52 2.26 1.56; Al 0.28 -0.67 3.07; O 0.25 -3.23 0.47; O 1.80 0.60 -2.70; O -3.10 -1.14 -0.09; Al 0.88 3.10 -1.10"}}}, "+2": {"mean_from_its_crystal_eV": {"r²SCAN": 4.14, "r²SCAN+rVV10": 3.96, "PBEsol": 3.78}, "mean_from_the_free_atom_eV": {"r²SCAN": 0.71, "r²SCAN+rVV10": 0.14, "PBEsol": 0.05, "HSE06": 0.8, "DD-PBE0": 0.46}, "r²SCAN_lowest_sites": {"cell 1": {"from_its_crystal_eV": 4.06, "charge_correction_in_that_eV": 0.45, "film's_bonds_changed": {"broken": {"Al–O": 9}, "made": {"Al–O": 7}}, "neighbours_Å": "O 1.97, O 2.12, O 2.37, O 2.62, Al 3.07", "guest's_Bader_charge_e": 0.79, "cell's_moment_μB": 1.0, "guest's_Hirshfeld_moment_μB": 0.48, "lowest_empty_level": {"over_the_film's_valence_edge_eV": 0.5, "share_on_the_guest": 0.48}, "atoms_within_3.6_Å_of_the_guest_xyz": "O -1.33 0.16 -1.44; O 1.58 -0.67 1.23; O 0.41 2.00 -1.20; O 2.02 -0.03 -1.67; Al 0.77 -2.16 1.74; O -1.02 -2.04 1.86; Al 2.88 -0.62 -0.13; Al -1.34 2.00 -1.78; Al -2.55 -0.98 1.41; O -2.08 0.66 2.16; O -2.32 -2.05 -0.09; O 0.56 -2.50 -1.96; Al -2.72 -0.95 -1.45; O -2.36 2.38 -0.44; Al 1.50 -1.27 -2.77; O 0.53 -3.38 0.52; O 1.46 2.89 1.35; Al 2.28 1.73 -2.07; Al 0.98 3.39 -0.26; O 3.35 1.19 0.17"}, "cell 2": {"from_its_crystal_eV": 4.05, "charge_correction_in_that_eV": 0.59, "film's_bonds_changed": {"broken": {"Al–O": 7}, "made": {"Al–O": 9}}, "neighbours_Å": "O 2.08, O 2.16, O 2.23, O 2.29", "guest's_Bader_charge_e": 0.88, "cell's_moment_μB": 1.0, "guest's_Hirshfeld_moment_μB": 0.51, "highest_filled_level": {"over_the_film's_valence_edge_eV": -0.07, "share_on_the_guest": 0.41}, "lowest_empty_level": {"over_the_film's_valence_edge_eV": 1.07, "share_on_the_guest": 0.51}, "atoms_within_3.6_Å_of_the_guest_xyz": "O -0.09 -0.69 1.96; O 1.10 -1.58 -0.98; O 0.08 0.50 -2.18; O -0.03 2.29 -0.16; O -2.43 0.60 -0.88; Al 1.37 -0.68 -2.49; Al 1.69 2.45 0.30; Al -1.74 0.39 -2.54; Al 0.15 2.43 -1.96; Al 0.38 -3.10 -0.57; O 2.98 1.16 0.04; O 1.42 2.08 2.04; O -1.10 -3.03 0.39; Al 0.48 1.04 3.17; O -2.83 -0.66 1.78; Al 1.10 -1.71 2.81; Al -3.57 -0.39 0.08"}, "cell 3": {"from_its_crystal_eV": 4.33, "charge_correction_in_that_eV": 0.77, "film's_bonds_changed": {"broken": {"Al–O": 2}, "made": {"Al–O": 3}}, "neighbours_Å": "O 2.10, O 2.15, O 2.18, O 2.39, Al 2.78", "guest's_Bader_charge_e": 0.78, "cell's_moment_μB": 1.0, "guest's_Hirshfeld_moment_μB": 0.46, "highest_filled_level": {"over_the_film's_valence_edge_eV": 0.25, "share_on_the_guest": 0.4}, "lowest_empty_level": {"over_the_film's_valence_edge_eV": 1.39, "share_on_the_guest": 0.46}, "atoms_within_3.6_Å_of_the_guest_xyz": "O -0.04 -2.04 0.49; O -0.19 2.14 0.07; O -2.11 -0.11 0.57; O 2.17 0.55 -0.84; Al -1.88 1.73 0.67; O 1.43 -0.32 2.22; O -1.84 -0.64 -1.94; Al 2.61 0.06 0.94; O 0.84 -1.75 -2.03; Al 2.23 -0.70 -2.15; O -1.30 1.60 2.44; Al 0.38 -3.08 -0.87; Al 0.97 2.92 1.08; Al -3.03 -1.12 -0.65; Al 0.20 0.84 3.19; O -2.52 1.98 -1.02; Al -0.75 -1.70 -2.82; Al -1.47 -2.79 1.33; Al -2.26 0.98 -2.41; O 0.82 2.04 -2.67; O 3.18 -1.51 0.44; O 1.29 2.13 2.58"}, "cell 4": {"charge_correction_in_that_eV": 0.51, "film's_bonds_changed": {"broken": {"Al–O": 16}, "made": {"Al–O": 19}}, "neighbours_Å": "O 2.09, O 2.18, O 2.34, O 2.36", "guest's_Bader_charge_e": 0.96, "cell's_moment_μB": 1.0, "guest's_Hirshfeld_moment_μB": 0.56, "highest_filled_level": {"over_the_film's_valence_edge_eV": -0.33, "share_on_the_guest": 0.43}, "lowest_empty_level": {"over_the_film's_valence_edge_eV": 0.87, "share_on_the_guest": 0.55}, "atoms_within_3.6_Å_of_the_guest_xyz": "O -1.97 -0.70 -0.02; O 2.10 0.21 -0.52; O 0.38 -1.94 1.26; O -1.15 1.21 -1.66; O -0.23 0.81 2.61; Al 1.91 -1.01 -1.80; Al -2.61 0.54 -1.09; O 0.92 -2.43 -1.38; O 0.65 3.02 0.76; Al -0.19 2.48 2.17; O 2.26 -0.18 2.50; O 0.86 -0.93 -3.24; Al 2.06 -1.88 2.13; Al 0.90 -3.39 0.10"}}}, "+3": {"mean_from_its_crystal_eV": {"r²SCAN": 5.95, "r²SCAN+rVV10": 5.71, "PBEsol": 5.26}, "mean_from_the_free_atom_eV": {"r²SCAN": 2.52, "r²SCAN+rVV10": 1.89, "PBEsol": 1.52, "HSE06": 2.4, "DD-PBE0": 2.03}, "r²SCAN_lowest_sites": {"cell 1": {"from_its_crystal_eV": 6.22, "charge_correction_in_that_eV": 1.24, "film's_bonds_changed": {"broken": {"Al–O": 9}, "made": {"Al–O": 6}}, "neighbours_Å": "O 1.96, O 2.07, O 2.39, Al 3.08", "guest's_Bader_charge_e": 0.87, "cell's_moment_μB": 2.0, "guest's_Hirshfeld_moment_μB": 0.54, "highest_filled_level": {"over_the_film's_valence_edge_eV": -0.97, "share_on_the_guest": 0.4}, "lowest_empty_level": {"over_the_film's_valence_edge_eV": -0.09, "share_on_the_guest": 0.49}, "atoms_within_3.6_Å_of_the_guest_xyz": "O -1.44 0.28 -1.29; O 1.56 -0.66 1.19; O 0.44 2.02 -1.19; O 2.06 0.01 -1.65; Al 0.82 -2.16 1.78; O -0.97 -2.05 1.89; Al 2.90 -0.61 -0.11; O -2.25 -2.03 -0.08; O -2.02 0.64 2.18; Al -1.25 2.09 -1.85; Al -2.52 -1.02 1.45; O 0.64 -2.43 -1.91; O -2.40 2.15 -0.51; Al -2.76 -1.00 -1.44; Al 1.60 -1.24 -2.75; O 0.59 -3.39 0.56; O 1.49 2.94 1.37; Al 1.02 3.42 -0.26; O 3.37 1.20 0.21; Al 2.35 1.76 -2.06"}, "cell 2": {"from_its_crystal_eV": 6.0, "charge_correction_in_that_eV": 1.46, "film's_bonds_changed": {"broken": {"Al–O": 7}, "made": {"Al–O": 10}}, "neighbours_Å": "O 1.99, O 2.00, O 2.01, O 2.08", "guest's_Bader_charge_e": 1.19, "cell's_moment_μB": 0, "lowest_empty_level": {"over_the_film's_valence_edge_eV": 0.63, "share_on_the_guest": 0.43}}, "cell 3": {"from_its_crystal_eV": 5.2, "charge_correction_in_that_eV": 1.16, "film's_bonds_changed": {"broken": {"Al–O": 17}, "made": {"Al–O": 18}}, "neighbours_Å": "O 1.99, O 2.00, O 2.03, O 2.03, O 2.38", "guest's_Bader_charge_e": 1.19, "cell's_moment_μB": 0, "highest_filled_level": {"over_the_film's_valence_edge_eV": -0.75, "share_on_the_guest": 0.3}, "lowest_empty_level": {"over_the_film's_valence_edge_eV": 1.43, "share_on_the_guest": 0.43}}, "cell 4": {"from_its_crystal_eV": 6.38, "charge_correction_in_that_eV": 1.35, "film's_bonds_changed": {"broken": {"Al–O": 17}, "made": {"Al–O": 19}}, "neighbours_Å": "O 1.97, O 2.07, O 2.11, O 2.14", "guest's_Bader_charge_e": 1.28, "cell's_moment_μB": 0, "lowest_empty_level": {"over_the_film's_valence_edge_eV": 0.05, "share_on_the_guest": 0.44}, "atoms_within_3.6_Å_of_the_guest_xyz": "O -1.90 -0.50 0.12; O 0.44 -1.60 1.23; O 2.03 0.31 -0.46; O -0.95 1.25 -1.45; Al 1.99 -0.92 -1.78; O -0.17 0.98 2.65; Al -2.55 0.72 -1.00; O 0.99 -2.32 -1.32; O 0.69 3.21 0.81; O 0.95 -0.83 -3.20; O 2.34 0.02 2.54; Al 0.98 -3.31 0.13; Al -0.13 2.65 2.22; Al 2.15 -1.68 2.20; Al -2.94 -1.76 0.80; Al -0.49 -2.28 2.73"}}}}, "doubts": ["Some of these results are doubtful; see the notes after them."], "notes_on_the_results": {"doubts": ["At charge +2, the cells' sites rank quite differently in PBEsol than in r²SCAN, so the mean there is probably too high, and its levels unsure.", "At charge +3 in cell 1, in r²SCAN, r²SCAN+rVV10, PBEsol, HSE06 and DD-PBE0, much of the spin lies in the film, away from the guest.", "At charge +3, the cells' sites rank quite differently in PBEsol than in r²SCAN, so the mean there is probably too high, and its levels unsure."]}, "run_times": ["the guest's starting places, by geometry alone, 4 runs: 5 to 6 s each on 4 vCPUs (AMD EPYC 9755).", "relaxations with a learned potential, and not DFT, 40 runs (111 atoms): 5 to 19 s each on one shared H100.", "relaxations at each charge, in r²SCAN at the searches' cutoff, in our DFT code, 4 runs (111 atoms): 91 to 116 s each on one H100.", "relaxations at each charge, in r²SCAN at the searches' cutoff, in our DFT code, 20 runs (111 atoms): 110 to 932 s each on 4 vCPUs (AMD EPYC 9755).", "relaxations of the film with the guest taken out, in r²SCAN at the searches' cutoff, in our DFT code, 12 runs (110 atoms): 67 to 464 s each on 4 vCPUs (AMD EPYC 9755).", "single points in r²SCAN, with the search for lower states, in our DFT code, 12 runs (110 atoms): 40 to 185 s each on 8 vCPUs (AMD EPYC 9755).", "single points in r²SCAN, then r²SCAN+rVV10, then PBEsol, with the search for lower states, in our DFT code, 24 runs (110 to 111 atoms): 32 to 379 s each on 8 vCPUs (AMD EPYC, AMD EPYC 9755).", "single points in HSE06, then DD-PBE0, with the search for lower states, in our DFT code, 4 runs (110 atoms): 12 to 19 s each on one H200.", "single points in HSE06, then DD-PBE0, with the search for lower states, in our DFT code, 20 runs (111 atoms): 14 to 71 s each on one H100.", "the free atom in r²SCAN, in our DFT code (1 atoms): 26 s on 8 vCPUs (AMD EPYC).", "the free atom in r²SCAN+rVV10, in our DFT code (1 atoms): 33 s on 8 vCPUs (AMD EPYC).", "the free atom in PBEsol, in our DFT code (1 atoms): 16 s on 8 vCPUs (AMD EPYC).", "the free atom in HSE06, in our DFT code (1 atoms): 22 s on 8 vCPUs (AMD EPYC).", "the free atom in DD-PBE0, in our DFT code (1 atoms): 46 s on 8 vCPUs (AMD EPYC 9755).", "the guest's own crystal, relaxed in r²SCAN, in our DFT code (1 atoms): 10 s on 8 vCPUs (AMD EPYC).", "the guest's own crystal, relaxed in r²SCAN+rVV10, in our DFT code (1 atoms): 11 s on 8 vCPUs (AMD EPYC).", "the guest's own crystal, relaxed in PBEsol, in our DFT code (1 atoms): 8 s on 8 vCPUs (AMD EPYC)."]}